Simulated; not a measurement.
{"material": "amorphous Sb₁₉Ge₅Te₇₆", "family": "selector and phase-change alloys", "design": {"base": "Te", "second": "Sb", "second_percent": 19, "third": "Ge", "third_percent": 5, "fourth": null, "fourth_percent": 0}, "nominal_atomic_percent": {"Ge": 5.0, "Sb": 19.0, "Te": 76.0}, "method": "One cell of this glass, which learned potentials quenched from the melt and DFT then relaxed. One cell's values scatter about the glass's. The melts were cooled under a load, which was chosen to bring six trial glasses near their measured densities. So fast a quench leaves more disorder than a real glass has, and the composition may really crystallise or unmix. VASP then calculated the cells in r²SCAN+rVV10 at one k-point, without spin. A cell counts as relaxed if no force is over 0.15 eV/Å. A learned potential proposes how the ions follow a strain or a field, and directions in which it slides are pinned. That can leave one cell's modulus a fifth too high. The moduli are Voigt's averages, an upper bound. Neighbours are counted within 0.4 Å of the sum of their covalent radii but not across four-membered rings, and their means are over the atoms. The mean bond length averages each kind of bond's median. The formation energy is from the elements' crystals and molecules, whose runs had their own cutoff and k-meshes, with no correction. The electrons' responses are plain r²SCAN's. The spectrum is of independent electrons on a finer mesh, with the empty bands raised by HSE06's shift. Tauc's line is fitted where α is 100,000 to 400,000 per cm. The index is at 1550 nm, from that spectrum alone. The index leaves out the defects' absorption, below the Tauc gap or under 0.25 eV in r²SCAN. A nearly gapless cell's index can be a fifth from the others'.", "check_against_measurements": {"summary": "Against measurements on chalcogenide films and glasses, this method's mean error, and its root-mean-square error in a change, were: density 3% low and 4% (32 cases, and 1 with no value); Young's modulus 14% low and 20% (32 cases); index 7% high and 11% (18 cases); dielectric constant κ 4% high and 24% (8 cases, and 2 with no value); Tauc gap 22% low and 29% (27 cases). Over amorphous materials of all sorts, they were 1% high and 2% for 50 bond lengths, and 1% high and 13% for 53 coordination numbers. Between like materials the Tauc gap did no better than predicting no change. There were too few cases to judge dielectric constant κ. No formation energy or thermal conductivity was compared.", "properties": {"density": {"bar": "met", "least_change_taken_as_resolved": "10%"}, "Young's modulus": {"bar": "missed, with an error in a change of 20%, against a bar of 13% and 44% for predicting no change", "least_change_taken_as_resolved": "22%"}, "refractive index": {"bar": "missed, with an error in a change of 11%, against a bar of 3.5% and 22% for predicting no change", "least_change_taken_as_resolved": "13%"}, "mean bond length": {"bar": "missed, with an error in a change of 2.7% among films, against a bar of 2% and 22% for predicting no change", "least_change_taken_as_resolved": "4%"}, "mean coordination number": {"bar": "missed, with an error in a change of 13% (15% among films), against a bar of 10% and 69% for predicting no change", "least_change_taken_as_resolved": "17%"}}, "failed": {"Tauc gap, between like materials": "an error in a change of 29%, against a bar of 9% and 24% for predicting no change"}}, "atoms_in_the_cell": {"Ge": 5, "Sb": 18, "Te": 74}, "density_g_per_cm3": 5.787, "youngs_modulus_gpa": 19.691, "mean_coordination": 2.577, "mean_bond_length_angstrom": 2.873, "formation_energy_ev_per_atom": 0.046, "bulk_modulus_gpa": 17.391, "shear_modulus_gpa": 7.508, "failures": [], "structure_from_the_learned_potential": {"cubic_cell_side_angstrom": 14.903, "positions_angstrom": {"Ge": [[5.301, 1.08, 13.148], [9.617, 10.098, 13.183], [11.183, 5.017, 9.201], [6.458, 11.899, 6.78], [9.745, 6.09, 14.076]], "Sb": [[12.868, 2.368, 4.983], [1.426, 5.191, 10.976], [1.282, 0.108, 8.135], [5.1, 12.336, 2.549], [14.477, 11.177, 8.744], [6.805, 3.022, 1.881], [2.885, 8.38, 2.802], [3.189, 9.759, 11.355], [13.939, 1.124, 0.988], [4.294, 0.634, 5.098], [2.323, 11.692, 5.667], [6.192, 12.116, 12.678], [7.633, 6.656, 10.442], [12.645, 8.445, 14.521], [12.125, 12.868, 14.069], [1.458, 0.727, 12.439], [11.222, 13.378, 3.117], [11.215, 14.433, 7.182]], "Te": [[10.396, 7.315, 3.775], [9.922, 4.384, 1.149], [4.196, 13.818, 14.07], [14.497, 12.996, 6.582], [12.05, 6.052, 12.874], [8.06, 12.774, 8.797], [14.866, 7.384, 8.197], [12.599, 4.359, 1.677], [0.564, 9.637, 4.249], [13.639, 4.693, 8.379], [5.422, 2.413, 7.18], [11.224, 0.387, 0.626], [4.925, 9.597, 13.836], [6.793, 14.201, 4.457], [11.621, 14.602, 11.744], [2.663, 13.627, 3.203], [1.452, 1.928, 5.711], [0.973, 11.172, 12.47], [6.861, 6.482, 1.395], [0.086, 11.538, 2.217], [12.331, 10.84, 1.804], [6.832, 7.35, 4.026], [0.083, 7.776, 11.197], [8.605, 0.387, 7.822], [0.65, 13.518, 10.745], [0.093, 13.69, 14.712], [8.849, 11.665, 2.306], [4.92, 6.067, 9.555], [2.96, 3.757, 7.152], [7.891, 9.86, 11.268], [8.412, 10.594, 5.262], [5.3, 0.928, 10.546], [0.88, 4.191, 3.21], [2.126, 10.003, 8.172], [5.847, 9.843, 8.514], [0.403, 4.284, 13.407], [7.394, 5.5, 13.176], [12.958, 1.701, 7.823], [10.017, 8.658, 7.786], [11.788, 5.691, 5.611], [3.803, 13.767, 7.396], [10.406, 1.054, 4.501], [3.16, 6.984, 5.323], [9.597, 8.458, 0.382], [7.848, 1.31, 13.694], [4.025, 3.141, 14.107], [4.444, 12.1, 10.436], [12.091, 10.262, 12.261], [6.038, 4.945, 5.308], [2.583, 2.157, 10.222], [7.386, 7.653, 7.527], [3.861, 6.032, 12.14], [4.103, 6.326, 0.974], [10.944, 11.688, 5.706], [4.763, 10.333, 4.582], [13.839, 2.127, 12.309], [3.176, 10.833, 0.681], [0.702, 8.505, 13.939], [7.814, 14.443, 11.441], [7.194, 0.211, 1.75], [0.625, 5.876, 5.437], [8.118, 3.308, 4.401], [4.281, 3.226, 3.196], [10.831, 7.438, 10.198], [9.101, 12.403, 14.379], [9.635, 4.625, 7.147], [10.324, 3.307, 10.944], [2.951, 1.591, 1.26], [7.866, 3.836, 9.742], [13.024, 9.24, 7.129], [11.54, 12.809, 9.634], [12.897, 7.106, 2.565], [1.027, 6.406, 1.446], [14.123, 0.058, 3.681]]}}, "structure_relaxed_by_dft": {"cubic_cell_side_angstrom": 15.099, "positions_angstrom": {"Ge": [[5.231, 1.097, 13.31], [9.7, 10.225, 13.386], [11.378, 5.019, 9.283], [6.634, 11.973, 6.856], [9.888, 6.185, 14.294]], "Sb": [[12.905, 2.411, 4.983], [1.399, 5.314, 11.285], [1.252, 0.268, 8.067], [5.047, 12.443, 2.634], [14.465, 11.522, 8.959], [6.955, 2.814, 1.939], [2.741, 8.742, 2.971], [2.83, 9.882, 11.029], [14.111, 1.196, 1.024], [4.348, 0.701, 5.158], [2.415, 11.922, 5.819], [6.144, 12.088, 12.747], [7.685, 6.539, 10.653], [12.835, 8.566, 14.697], [12.342, 13.023, 14.163], [1.527, 0.662, 12.559], [11.506, 13.454, 3.129], [11.273, 14.621, 7.33]], "Te": [[10.812, 7.497, 3.887], [10.083, 4.632, 1.346], [4.084, 13.969, 14.018], [14.798, 13.218, 6.66], [12.159, 6.093, 13.082], [8.105, 12.944, 8.904], [14.829, 7.386, 8.413], [12.765, 4.474, 1.719], [0.434, 9.881, 4.328], [13.871, 4.689, 8.509], [5.326, 2.504, 7.329], [11.398, 0.205, 0.762], [5.218, 9.571, 14.588], [6.761, 14.249, 4.566], [12.074, 14.819, 11.826], [2.658, 13.792, 3.423], [1.422, 2.127, 5.583], [0.885, 11.405, 12.466], [7.038, 6.367, 1.596], [0.087, 11.887, 2.29], [12.628, 10.978, 1.644], [7.208, 7.306, 4.153], [0.123, 7.901, 11.262], [8.665, 0.396, 8.027], [0.887, 13.749, 10.581], [0.185, 14.0, 14.99], [9.117, 11.872, 2.444], [4.905, 6.42, 9.827], [2.949, 3.951, 7.18], [7.983, 9.972, 11.446], [8.718, 10.67, 5.359], [5.213, 0.954, 10.677], [0.943, 4.349, 3.232], [1.953, 10.083, 8.308], [5.984, 9.981, 8.691], [0.276, 4.488, 13.735], [7.67, 5.301, 13.275], [13.146, 1.649, 7.829], [9.985, 8.666, 7.929], [12.046, 5.756, 5.693], [3.845, 14.066, 7.452], [10.534, 0.933, 4.511], [3.326, 6.988, 5.177], [9.747, 8.584, 0.387], [7.772, 1.09, 13.879], [3.589, 2.996, 14.169], [4.483, 12.189, 10.464], [12.167, 10.349, 12.439], [6.244, 4.927, 5.391], [2.668, 2.206, 10.375], [7.34, 7.698, 7.616], [3.871, 6.079, 12.394], [4.482, 7.066, 0.819], [11.248, 11.693, 5.919], [4.846, 10.403, 4.601], [14.151, 2.231, 12.514], [3.182, 11.063, 0.687], [0.674, 8.858, 14.2], [7.789, 14.306, 11.685], [7.22, 0.025, 1.844], [0.747, 6.063, 5.407], [8.225, 3.202, 4.472], [4.42, 3.374, 3.13], [10.918, 7.43, 10.286], [9.355, 12.567, 14.637], [9.874, 4.642, 7.175], [10.477, 3.226, 10.943], [2.948, 1.624, 1.405], [8.056, 3.775, 9.736], [12.984, 9.546, 7.263], [11.718, 12.972, 9.774], [13.248, 7.231, 2.567], [1.15, 6.66, 1.305], [14.41, 0.254, 3.75]]}}, "run_times": ["melt and quench on a learned NEP in LAMMPS, and an anneal on PET-MAD-S 1.6, 6 runs (97 to 103 atoms): 1,005 to 1,506 s each on 4 vCPUs (AMD EPYC).", "r²SCAN+rVV10 relaxation in VASP, 6 runs (97 to 103 atoms): 1,251 to 4,072 s each on 16 vCPUs (AMD EPYC, Intel Xeon).", "r²SCAN response to a field in VASP (97 atoms): 1,994 s on 16 vCPUs (Intel Xeon).", "r²SCAN+rVV10 force constants in VASP (97 atoms): 787 s on 16 vCPUs (AMD EPYC).", "r²SCAN+rVV10 elastic constants in VASP, 6 runs (97 to 103 atoms): 920 to 2,497 s each on 16 vCPUs (AMD EPYC, Intel Xeon).", "HSE06 levels in VASP, 4 runs (97 to 103 atoms): 169 to 320 s each on 16 vCPUs (AMD EPYC, Intel Xeon).", "r²SCAN optical spectrum in VASP, 4 runs (97 to 103 atoms): 655 to 992 s each on 16 vCPUs (AMD EPYC).", "r²SCAN response to a field in VASP, with no result, 3 runs: 131 to 9,003 s each on 16 vCPUs (AMD EPYC, Intel Xeon)."]}